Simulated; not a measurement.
{"formula": "K2Na(O2)4", "space_group": "P-1", "property": "a calculation that gave no result", "of": {"calculation": "magnetocrystalline anisotropy", "settings": {"functional": "r2SCAN", "self-consistent": false}}, "method": {"name": "magnetocrystalline anisotropy, for the crystal as relaxed in r²SCAN", "program": "dft"}, "notes": ["The remaining notes are on the crystal's structure and ground state.", "Where the moments lie on non-metals, the gap in r²SCAN can be far narrower than a hybrid functional's.", "r²SCAN can choose the wrong magnetic order, or give one to a crystal that really has none."], "caution": "The crystal's structure or ground state is in some doubt; see the notes after the results.", "structure": {"cell": {"a": 4.492, "b": 4.551, "c": 8.851, "alpha": 76.79, "beta": 75.12, "gamma": 89.31}, "sites": [["K", "2i", 0.3656, 0.3864, 0.2768], ["Na", "1a", 0, 0, 0], ["O", "2i", 0.037, 0.535, 0.9203], ["O", "2i", 0.1953, 0.274, 0.6283], ["O", "2i", 0.1766, 0.0132, 0.6008], ["O", "2i", 0.4593, 0.9691, 0.0803]], "relaxed_in": "r²SCAN", "starting_structure": "a calculated one from the Alexandria database"}, "ground_state": {"method": "r²SCAN", "program": "dft", "energy_above_hull_meV_per_atom": 0, "magnetic_order": "ferromagnetic"}, "notes_on_the_results": {"notes": ["The anisotropy is not settled, since second variation couldn't be solved, and self-consistent runs alone aren't made for an order of so low a symmetry. The finest k-mesh has 108 points, with a smearing of 0.05 eV.", "The remaining notes are on the crystal's structure and ground state.", "The crystal's relaxation moved far from the starting structure."]}, "run_times": {"this_calculation": ["r²SCAN single point with force-theorem magnetic anisotropy, stopped by an error (11 atoms, 108 k-points, spin-polarised): 41 s on 16 vCPUs (Intel Xeon).", "r²SCAN single point (11 atoms, 108 k-points, spin-polarised): 10 s on 16 vCPUs (Intel Xeon).", "pymatgen, Ewald sums of magnetic dipoles: 1 s on 4 vCPUs (AMD EPYC).", "Together these used 14 vCPU-minutes."]}}